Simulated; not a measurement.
{"formula": "Ba2GdAg5Se6", "space_group": "C2/m", "property": "refractive index and optical absorption", "method": {"name": "r²SCAN+rVV10 by independent particles, moved to HSE06's gap, without excitons, local fields, phonons or spin–orbit coupling", "program": "dft", "known_error": "We have no test on magnets, and in our tests on 54 other crystals with direct gaps over 1.2 eV, it missed the refractive index measured below the gap by 3% on average."}, "notes": ["In a magnet one shift for all transitions is crude, and those within an ion's own shell, which colour many such crystals, are missing. r²SCAN+rVV10 misplaces the f levels of Gd, so the transitions from or to them are unreliable.", "The onsets share the error of HSE06's gap. In our tests on 80 compounds of Cu or Ag, HSE06 missed the measured gap by 0.35 eV on average, and was usually too narrow.", "The remaining notes are on the crystal's structure and ground state.", "The gap in r²SCAN+rVV10 is typically 20 to 30% too narrow, by our tests.", "r²SCAN+rVV10 can choose the wrong magnetic order, or give one to a crystal that really has none."], "caution": "Some of these results are doubtful; see the notes after them.", "structure": {"cell": {"a": 14.272, "b": 4.353, "c": 11.457, "beta": 93.36}, "sites": [["Ag", "2a", 0, 0, 0], ["Ag", "4i", 0.0242, 0, 0.2518], ["Ag", "4i", 0.3664, 0, 0.0371], ["Ba", "4i", 0.2516, 0, 0.709], ["Gd", "2d", 0, 0.5, 0.5], ["Se", "4i", 0.1309, 0, 0.4531], ["Se", "4i", 0.163, 0, 0.0966], ["Se", "4i", 0.417, 0, 0.2625]], "relaxed_in": "r²SCAN+rVV10", "starting_structure": "a guess, made by putting other elements into another crystal's structure, and relaxing or resizing it with learned potentials"}, "values": {"refractive_index_at_long_wavelengths": 2.67, "electronic_permittivity": 7.13, "refractive_index_at_589_nm": 2.99, "refractive_index_at_589_nm_by_polarisation": {"at 25° from a": 2.95, "along b": 2.99, "at 29° from c": 3.04}, "birefringence_at_long_wavelengths": 0.096, "birefringence_at_589_nm": 0.084, "abbe_number": null, "onset_of_direct_absorption_at_1_per_μm_eV": 2.23, "onset_above_band_gap_eV": 0.32, "onset_of_direct_absorption_at_10_per_μm_eV": 2.85, "direct_absorption_at_589_nm_per_μm": 0.29, "efficiency_of_an_ideal_solar_cell_0.5_μm_thick_by_direct_absorption_percent": 15.7}, "ground_state": {"method": "r²SCAN+rVV10", "program": "dft", "energy_above_hull_meV_per_atom": 0, "magnetic_order": "antiferromagnetic"}, "notes_on_the_results": {"notes": ["Every transition is moved up by 0.50 eV, which makes the least direct gap 2.08 eV, as in HSE06. The band gap in HSE06 is 1.92 eV, and without phonons nothing is absorbed between the two.", "The transition across r²SCAN+rVV10's least direct gap is allowed: its Kane energy 2|p|²/m is 1.09 eV, as a mean over polarisations.", "Some polarisation reaches 1 per μm at 2.11 eV, and at 2.40 eV all of them do, a spread of 0.29 eV. The first polarisation lies along b and the last at 32° from a, 90° apart.", "Up to 9 eV, the mean ε₂, smoothed by 0.1 eV, has a peak of 11 at 4.6 eV.", "Light of 589 nm lies above the direct gap, so the index there is the real part of a complex one, which we haven't tested and which can change fast with the wavelength. The mean index rises by 0.3027 from 656 to 486 nm, for an Abbe number of 6.6, which doesn't count, since the crystal absorbs at or near those wavelengths.", "Sunlight (AM1.5G) offers 16.5 mA/cm² above the band gap of 1.92 eV, of which a film 500 nm thick on a mirror, with no reflection at its front, absorbs 10.6 by direct transitions. With only the radiative loss of a perfect absorber with that gap, a film's efficiency would be 15.7%."]}, "run_times": {"this_property": ["HSE06 single point with band energies (28 atoms, 12 k-points, bands at 8 k-points, spin-polarised): 2.7 min on 32 vCPUs (Intel Xeon).", "PBEsol+U single point (28 atoms, 4 k-points, spin-polarised): 27 s on 4 vCPUs (Intel Xeon).", "HSE06 single point (28 atoms, 12 k-points, spin-polarised): 2.1 min on 32 vCPUs (Intel Xeon).", "r²SCAN+rVV10 single point with independent-particle optics (28 atoms, 72 k-points, 402 bands, k·p interpolation between the k-points, spin-polarised): 7.7 min on 16 vCPUs (Intel Xeon).", "r²SCAN+rVV10 single point with independent-particle optics (28 atoms, 72 k-points, 1 k-point for the optics, 93 empty bands, spin-polarised): 3.1 min on 16 vCPUs (Intel Xeon).", "Together these used 5.4 vCPU-hours."]}}